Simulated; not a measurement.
{"formula": "Rb2S", "space_group": "Fm-3m", "property": "relaxed structure and ground state", "method": {"name": "rev-vdW-DF2", "program": "VASP 6.6.1", "in_general": "The crystal is relaxed with density functional theory in VASP, a plane-wave PAW code, using rev-vdW-DF2, a nonlocal van der Waals functional, with spin. DFT starts from a learned potential's guess (PET-MAD or PET-OMat) where that lies near the starting structure, and from the starting structure too where the guess goes far. A few collinear magnetic orders are tried wherever a moment survives, and the relaxation keeps the starting symmetry unless such an order lowers it. All this is at 0 K, for perfectly ordered crystals, without zero-point energy, spin–orbit coupling or a Hubbard U. VASP gives the energies, forces and stresses, and our own optimiser moves the atoms and the cell, with the stress corrected for the finite cutoff."}, "values": {"volume_Å3_per_atom": 38.39, "density_g_per_cm3": 2.93, "formation_energy_eV_per_atom": -1.093, "band_gap_eV": 1.8, "least_direct_gap_eV": 2.2, "magnetic_order": "none"}, "structure": {"cell": {"a": 7.723}, "sites": [["Rb", "8c", 0.25, 0.25, 0.25], ["S", "4a", 0, 0, 0]], "relaxed_in": "rev-vdW-DF2", "starting_structure": "a measured one from the Crystallography Open Database", "before_relaxation": {"space_group": "Fm-3m", "cell": {"a": 7.65}, "sites": [["Rb", "8c", 0.25, 0.25, 0.25], ["S", "4a", 0, 0, 0]]}}, "measured": ["Measured at an unlisted temperature: a = 7.650 Å (Wyckoff, Crystal Structures, volume 1, 1963; COD 9009068). The relaxed volume is 2.9% larger."], "notes_on_the_results": {"notes": ["Relaxed Rb₂S: space group Fm-3m, 3 atoms in the primitive cell, 38.39 Å³ per atom, 2.93 g/cm³", "Neighbours: Rb has 4 S at 3.34 Å [RbS₄ tetrahedron]. S has 8 Rb at 3.34 Å [SRb₈ cube]. The shortest Rb–Rb distance is 3.86 Å.", "Formation energy: −1.093 eV per atom, from bcc Rb (space group Im-3m) and orthorhombic S₈ (space group Fddd).", "Magnetism: no moments survive from a start with parallel spins.", "Band gap (rev-vdW-DF2): 1.80 eV, indirect, from X to Γ. The least direct gap is 2.20 eV, at Γ."]}, "run_times": {"this_calculation": ["VASP, rev-vdW-DF2 single point (3 atoms, 4×4×4 k-mesh, spin-polarised, light settings): 28 s on 16 vCPUs (Intel Xeon).", "The learned potential PET-OMat, finite-difference Hessian to precondition DFT's relaxation, 2 runs (3 atoms): 7 to 9 s each on 4 vCPUs (Intel Xeon).", "VASP, rev-vdW-DF2 relaxation, 2 runs (3 atoms, 3 steps): 51 s (4×4×4 k-mesh) and 52 s (6×6×6 k-mesh) on 16 vCPUs (Intel Xeon).", "VASP, rev-vdW-DF2 single point with band energies (3 atoms, 5×5×5 k-mesh, bands at 38 k-points): 21 s on 16 vCPUs (AMD EPYC).", "Together these used 42 vCPU-minutes."]}}